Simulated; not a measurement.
{"subject": "A step of wet etching: the Si–O bond of SiF₃–OSi(OH)₃, attacked in water by water, with 3 further water molecules", "context": "The cluster is a free molecule that stands for one site of SiO₂, with no lattice to hold it. The etchant is met in rinses and every aqueous bath. Clusters and etchants are crossed systematically, so this needn't be a workable etch, and one step's rate isn't a film's etch rate.", "cluster_smiles": "O[Si](O)(O)[O:2][Si:1](F)(F)F", "etchant_smiles": "[OH2:3]", "numbered_atoms": "1 is the centre, 2 leaves it, and 3 or an atom like it attacks. Protons on N, O, S and halogens are free to move, so the names are of the starting forms.", "total_charge": 0, "method": {"search": "A learned potential (OrbMol-v2), with a correction for the solvent that we fitted to DFT, searched at random for the complexes, intermediates and saddles, with protons passing directly or by way of the other molecules. It kept only paths on which the named etchant breaks the named bond, though a water may bind the centre too, and which leave the cluster's other bonds whole. So an attack by another of the molecules, on another bond or on a capping group may be faster. Most of that search ran on a quicker network that we taught to copy the potential, which then refined the lowest. All structures are closed shells, so no path by way of radicals, or of the solid's own electrons and holes, was searched.", "structures_and_vibrations": "B3LYP-D4 in PySCF, in a C-PCM continuum of water with SMD's radii (but at least 2 Å for metals), then converged the lowest candidates, followed each saddle downhill to both its ends by relaxations in short steps, and gave the vibrations, by differences of its forces. Its basis is def2-SVP on H to F, and def2-TZVP on heavier atoms without the main groups' f functions, with diffuse functions on N, chalcogens and halogens. Every structure, vibration and energy here is from DFT or beyond. ", "energies": "Final energies are single points by PySCF, in the def2-TZVPD basis with density fitting, in SMD's continuum of water at 25 °C, with SMD18's radii for Br and I and at least 2 Å for each metal. Elements past Kr have def2's scalar-relativistic core potentials, and there is no other relativity, no spin–orbit coupling and no counterpoise correction. The second continuum is C-PCM, with 1.2 times the van der Waals radii (1.32 Å for H, and at least 2.4 Å for metals) and no surface tensions. The values in a vacuum are on the same structures. There most ions with two or more negative charges don't bind their last electrons, which only the basis holds in. CCSD(T) is a composite estimate of its basis limit in a vacuum, with ωB97M-V's solvation energy added: Hartree–Fock in quadruple zeta, MP2's correlation extrapolated from triple and quadruple zeta (both by PySCF), and Psi4's DLPNO-CCSD(T) less its local MP2 in triple zeta, with its normal cut-offs, but for a tight one on pairs and looser ones on triples. The bases are jun-cc-pV(n+d)Z for H, B to F and Al to Cl, cc-pwCVnZ for the d block, and aug-cc-pwCVnZ less its highest diffuse shell for the heavier p block, with core potentials from Cu on. The d block's outer cores and the heavier p block's d shells are correlated, and other cores are frozen. On 14 small reactions of ours, the local approximation was 0.014 eV (0.6% of their mean size) from canonical CCSD(T) on average, and at most 0.04 eV (3%), and bound every complex a little too weakly.", "charges_and_bond_orders": "Charges, Wiberg's bond orders (both in intrinsic atomic orbitals) and frontier levels are ωB97M-V's in SMD. Atoms are numbered by their lines in that point's own structure, and angles are in degrees.", "free_energies": "A free energy adds to each method's energy the zero-point and thermal terms of a rigid rotor and harmonic oscillator, with Grimme's free-rotor entropy for soft modes, at 1 mol/L. Each state is the lowest arrangement that was found for it, with no symmetry number or entropy of conformers, so values are for one bond. Changes of conformer and of hydrogen bonds, the moves of protons away from an intermediate's centre or within the reactants' and products' complexes, and a metal's uptake of water are all taken to be fast.", "barriers_and_rates": "The barrier is the largest rise in free energy along the path, from the separate reactants, their complex, or any intermediate that is reached before that rise's top. B3LYP-D4, with estimated thermal terms, judges which minima off the path are so reached. But where such a minimum seemed deep enough to raise the barrier, and its way in lay within about 30 kJ/mol of that top, ωB97M-V at 25 °C settles it for all methods. Every method's barrier is along the path that is lowest by ωB97M-V, which needn't be its own lowest. Rates are Eyring's, with no tunnelling or recrossing. The continuum is that of pure water at 25 °C at every temperature, which is a rough stand-in for a hot or concentrated bath, and its own entropy is counted in the energy. Bringing molecules together costs a gas's entropy here, so a barrier from the separate reactants probably grows too fast with temperature, by roughly 15 kJ/mol in 100 K, and these rates give no reliable activation energy."}, "known_errors": "These calculations missed their check against measurements, in every method. On 31 measured rates of molecules in water, ωB97M-V's barriers are 13 kJ/mol (17%) off on average, which is over a hundredfold in rate. It orders 49 of 53 clearly different pairs of molecules' rates rightly, but its differences are about as far off as the measured ones are large. Against 19 etch rates of Si, Ge and their compounds, each taken as one site's barrier, it's 27 kJ/mol (30%) off, and orders only 16 of 21 clear pairs rightly, so it doesn't predict selectivities. Its 22 activation energies are 30 kJ/mol (51%) too low on average. No molecule tested an oxidation, fluoride's attack on Si, or any bond of Si or Ge but Si–O, and nothing tested HfO₂, ZrO₂, a low-k film or any III–V compound but AlN. For Si–O bonds, ωB97M-V's barriers are 13 kJ/mol (19%) too high on average for four methylsiloxanes with H₃O⁺ and OH⁻, but 30 (30%) too low against six etch rates of silica. In our own tests, three new searches in place of the one, with an earlier and less thorough way of following them up, moved 102 barriers by 4 kJ/mol (6%) on average, 13 of them by over 10, and by at most 26. Converging and vibrating the structures again in a triple-zeta basis on every atom moved 21 smaller cases' barriers by 1.2 kJ/mol (1.4%) on average, and by at most 4. The forces leave out the grid's response. Adding it, on a finer grid, moved 34 structures' free energies by 0.3 kJ/mol on average (0.4% of a typical barrier), and by at most 3.", "separate_reactants": {"about": "The zero of every level is the cluster alone at 1 mol/L, and the etchant together with its waters at 13.8 mol/L, which is pure water's 55.3 shared among such clusters, each in the continuum.", "cluster": {"centre": "Si6", "centre's_charge": 2.16, "centre's_neighbours": [{"atoms": "Si6–O5", "group": "O(Si), which leaves", "length_ang": 1.58, "bond_order": 0.79, "charge": -1.03, "hydrogen_bonds_accepted": 0}, {"atoms": "Si6–F7", "group": "F", "length_ang": 1.584, "bond_order": 0.66, "charge": -0.57, "hydrogen_bonds_accepted": 0, "angle_from_the_leaving_atom": 112}, {"atoms": "Si6–F8", "group": "F", "length_ang": 1.582, "bond_order": 0.67, "charge": -0.57, "hydrogen_bonds_accepted": 0, "angle_from_the_leaving_atom": 111}, {"atoms": "Si6–F9", "group": "F", "length_ang": 1.584, "bond_order": 0.66, "charge": -0.57, "hydrogen_bonds_accepted": 0, "angle_from_the_leaving_atom": 112}], "highest_filled_eV": -11.769, "lowest_empty_eV": 0.443, "imaginary_modes_counted_as_real_per_cm": ["36i"]}, "etchant_with_its_waters": {"molecules": "4 H₂O", "highest_filled_eV": -11.552}}, "mechanism": "associative: the centre takes a new group, and the bond breaks afterwards", "lowest_path_found": [{"point": "the reactants' complex", "molecules": "Si₂H₃O₄F₃ + 4 H₂O", "free_energy_at_25_C_kJ_per_mol": {"ωB97M-V": 8.1, "PBE0-D3(BJ)": 6.0, "r²SCAN-D4": 2.3, "LC-ωPBE-D3(BJ)": 11.5, "CCSD(T)": 12.5, "ωB97M-V in C-PCM": 7.7}, "energy_without_thermal_terms_by_ωB97M-V_kJ_per_mol": -46.3, "centre": "Si6", "centre's_charge": 2.13, "centre's_neighbours": [{"atoms": "Si6–O5", "group": "O(Si), which leaves", "length_ang": 1.575, "bond_order": 0.8, "charge": -1.02, "hydrogen_bonds_accepted": 0}, {"atoms": "Si6–F7", "group": "F", "length_ang": 1.584, "bond_order": 0.66, "charge": -0.57, "hydrogen_bonds_accepted": 0, "angle_from_the_leaving_atom": 114}, {"atoms": "Si6–F8", "group": "F", "length_ang": 1.585, "bond_order": 0.66, "charge": -0.57, "hydrogen_bonds_accepted": 0, "angle_from_the_leaving_atom": 115}, {"atoms": "Si6–F9", "group": "F", "length_ang": 1.595, "bond_order": 0.65, "charge": -0.58, "hydrogen_bonds_accepted": 0, "angle_from_the_leaving_atom": 109}]}, {"point": "saddle 1", "what": "Between the two ends of its descents, Si6–O13 forms.", "unstable_mode_per_cm": "162i", "that_mode_mostly_changes": ["Si6–O13"], "free_energy_at_25_C_kJ_per_mol": {"ωB97M-V": 19.1, "PBE0-D3(BJ)": 19.4, "r²SCAN-D4": 15.3, "LC-ωPBE-D3(BJ)": 22.5, "CCSD(T)": 27.6, "ωB97M-V in C-PCM": 22.1}, "energy_without_thermal_terms_by_ωB97M-V_kJ_per_mol": -45.5, "centre": "Si6", "centre's_charge": 2.08, "centre's_neighbours": [{"atoms": "Si6–O5", "group": "O(Si), which leaves", "length_ang": 1.593, "bond_order": 0.76, "charge": -1.03, "hydrogen_bonds_accepted": 0}, {"atoms": "Si6–F7", "group": "F", "length_ang": 1.601, "bond_order": 0.64, "charge": -0.58, "hydrogen_bonds_accepted": 0, "angle_from_the_leaving_atom": 119}, {"atoms": "Si6–F8", "group": "F", "length_ang": 1.629, "bond_order": 0.6, "charge": -0.6, "hydrogen_bonds_accepted": 0, "angle_from_the_leaving_atom": 101}, {"atoms": "Si6–F9", "group": "F", "length_ang": 1.602, "bond_order": 0.64, "charge": -0.58, "hydrogen_bonds_accepted": 0, "angle_from_the_leaving_atom": 119}, {"atoms": "Si6–O13", "group": "OH₂", "length_ang": 2.227, "bond_order": 0.24, "charge": -0.7, "hydrogen_bonds_accepted": 1, "angle_from_the_leaving_atom": 84}]}, {"point": "intermediate 1", "what": "an adduct", "molecules": "Si₂H₅O₅F₃ + 3 H₂O", "free_energy_at_25_C_kJ_per_mol": {"ωB97M-V": 7.0, "PBE0-D3(BJ)": 5.2, "r²SCAN-D4": 2.0, "LC-ωPBE-D3(BJ)": 6.6, "CCSD(T)": 16.1, "ωB97M-V in C-PCM": 11.2}, "energy_without_thermal_terms_by_ωB97M-V_kJ_per_mol": -58.6, "centre": "Si6", "centre's_charge": 2.05, "centre's_neighbours": [{"atoms": "Si6–O5", "group": "O(Si), which leaves", "length_ang": 1.627, "bond_order": 0.7, "charge": -1.03, "hydrogen_bonds_accepted": 0}, {"atoms": "Si6–F7", "group": "F", "length_ang": 1.663, "bond_order": 0.56, "charge": -0.63, "hydrogen_bonds_accepted": 0, "angle_from_the_leaving_atom": 95}, {"atoms": "Si6–F8", "group": "F", "length_ang": 1.626, "bond_order": 0.6, "charge": -0.6, "hydrogen_bonds_accepted": 0, "angle_from_the_leaving_atom": 118}, {"atoms": "Si6–F9", "group": "F", "length_ang": 1.625, "bond_order": 0.6, "charge": -0.6, "hydrogen_bonds_accepted": 0, "angle_from_the_leaving_atom": 118}, {"atoms": "Si6–O11", "group": "OH₂", "length_ang": 1.876, "bond_order": 0.42, "charge": -0.71, "hydrogen_bonds_accepted": 0, "angle_from_the_leaving_atom": 93}]}, {"point": "saddle 2", "what": "Between the two ends of its descents, H17 moves from O10 to O13.", "unstable_mode_per_cm": "524i", "that_mode_mostly_changes": ["O10–H17", "O13–H17"], "free_energy_at_25_C_kJ_per_mol": {"ωB97M-V": 6.3, "PBE0-D3(BJ)": 2.0, "r²SCAN-D4": -4.0, "LC-ωPBE-D3(BJ)": 2.0, "CCSD(T)": 19.6, "ωB97M-V in C-PCM": 13.3}, "energy_without_thermal_terms_by_ωB97M-V_kJ_per_mol": -48.8, "note": "By ωB97M-V, with the thermal terms, it lies under a neighbouring minimum, and so is no barrier from that side.", "centre": "Si6", "centre's_charge": 2.03, "centre's_neighbours": [{"atoms": "Si6–O5", "group": "O(Si), which leaves", "length_ang": 1.643, "bond_order": 0.68, "charge": -1.03, "hydrogen_bonds_accepted": 0}, {"atoms": "Si6–F7", "group": "F", "length_ang": 1.685, "bond_order": 0.54, "charge": -0.63, "hydrogen_bonds_accepted": 0, "angle_from_the_leaving_atom": 93}, {"atoms": "Si6–F8", "group": "F", "length_ang": 1.634, "bond_order": 0.6, "charge": -0.6, "hydrogen_bonds_accepted": 0, "angle_from_the_leaving_atom": 121}, {"atoms": "Si6–F9", "group": "F", "length_ang": 1.631, "bond_order": 0.6, "charge": -0.6, "hydrogen_bonds_accepted": 0, "angle_from_the_leaving_atom": 123}, {"atoms": "Si6–O10", "group": "OH₂", "length_ang": 1.803, "bond_order": 0.49, "charge": -0.78, "hydrogen_bonds_accepted": 0, "angle_from_the_leaving_atom": 88}], "other_changing_bonds": [{"atoms": "O10–H17", "length_ang": 1.207, "bond_order": 0.42}, {"atoms": "O13–H17", "length_ang": 1.208, "bond_order": 0.42}]}, {"point": "intermediate 2", "what": "an adduct", "molecules": "Si₂H₄O₅F₃⁻ + H₃O⁺ + 2 H₂O", "free_energy_at_25_C_kJ_per_mol": {"ωB97M-V": 7.0, "PBE0-D3(BJ)": 3.1, "r²SCAN-D4": -1.9, "LC-ωPBE-D3(BJ)": 4.2, "CCSD(T)": 21.6, "ωB97M-V in C-PCM": 19.9}, "energy_without_thermal_terms_by_ωB97M-V_kJ_per_mol": -61.5, "centre": "Si6", "centre's_charge": 2.02, "centre's_neighbours": [{"atoms": "Si6–O5", "group": "O(Si), which leaves", "length_ang": 1.651, "bond_order": 0.67, "charge": -1.03, "hydrogen_bonds_accepted": 0}, {"atoms": "Si6–F7", "group": "F", "length_ang": 1.636, "bond_order": 0.6, "charge": -0.6, "hydrogen_bonds_accepted": 0, "angle_from_the_leaving_atom": 117}, {"atoms": "Si6–F8", "group": "F", "length_ang": 1.72, "bond_order": 0.48, "charge": -0.62, "hydrogen_bonds_accepted": 1, "angle_from_the_leaving_atom": 92}, {"atoms": "Si6–F9", "group": "F", "length_ang": 1.699, "bond_order": 0.52, "charge": -0.65, "hydrogen_bonds_accepted": 0, "angle_from_the_leaving_atom": 93}, {"atoms": "Si6–O10", "group": "OH", "length_ang": 1.687, "bond_order": 0.66, "charge": -0.86, "hydrogen_bonds_accepted": 1, "angle_from_the_leaving_atom": 120}]}, {"point": "saddle 3", "what": "Between the two ends of its descents, H17 moves from O13 to O5.", "unstable_mode_per_cm": "566i", "that_mode_mostly_changes": ["O5–H17", "O13–H17"], "free_energy_at_25_C_kJ_per_mol": {"ωB97M-V": 27.2, "PBE0-D3(BJ)": 26.9, "r²SCAN-D4": 17.8, "LC-ωPBE-D3(BJ)": 26.6, "CCSD(T)": 42.0, "ωB97M-V in C-PCM": 38.0}, "energy_without_thermal_terms_by_ωB97M-V_kJ_per_mol": -32.7, "centre": "Si6", "centre's_charge": 2.02, "centre's_neighbours": [{"atoms": "Si6–O5", "group": "O(Si), which leaves", "length_ang": 1.857, "bond_order": 0.43, "charge": -0.93, "hydrogen_bonds_accepted": 1}, {"atoms": "Si6–F7", "group": "F", "length_ang": 1.671, "bond_order": 0.55, "charge": -0.64, "hydrogen_bonds_accepted": 0, "angle_from_the_leaving_atom": 174}, {"atoms": "Si6–F8", "group": "F", "length_ang": 1.64, "bond_order": 0.58, "charge": -0.59, "hydrogen_bonds_accepted": 0, "angle_from_the_leaving_atom": 87}, {"atoms": "Si6–F9", "group": "F", "length_ang": 1.632, "bond_order": 0.59, "charge": -0.6, "hydrogen_bonds_accepted": 0, "angle_from_the_leaving_atom": 86}, {"atoms": "Si6–O10", "group": "OH", "length_ang": 1.637, "bond_order": 0.77, "charge": -0.93, "hydrogen_bonds_accepted": 0, "angle_from_the_leaving_atom": 93}], "other_changing_bonds": [{"atoms": "O5–H17", "length_ang": 1.222, "bond_order": 0.4}, {"atoms": "O13–H17", "length_ang": 1.2, "bond_order": 0.43}]}, {"point": "intermediate 3", "what": "an adduct", "molecules": "Si₂H₅O₅F₃ + 3 H₂O", "free_energy_at_25_C_kJ_per_mol": {"ωB97M-V": 24.6, "PBE0-D3(BJ)": 27.1, "r²SCAN-D4": 18.5, "LC-ωPBE-D3(BJ)": 27.0, "CCSD(T)": 36.5, "ωB97M-V in C-PCM": 30.2}, "energy_without_thermal_terms_by_ωB97M-V_kJ_per_mol": -38.9, "centre": "Si6", "centre's_charge": 2.03, "centre's_neighbours": [{"atoms": "Si6–O5", "group": "OH(Si), which leaves", "length_ang": 1.94, "bond_order": 0.36, "charge": -0.87, "hydrogen_bonds_accepted": 0}, {"atoms": "Si6–F7", "group": "F", "length_ang": 1.656, "bond_order": 0.56, "charge": -0.63, "hydrogen_bonds_accepted": 0, "angle_from_the_leaving_atom": 174}, {"atoms": "Si6–F8", "group": "F", "length_ang": 1.627, "bond_order": 0.59, "charge": -0.58, "hydrogen_bonds_accepted": 0, "angle_from_the_leaving_atom": 84}, {"atoms": "Si6–F9", "group": "F", "length_ang": 1.622, "bond_order": 0.6, "charge": -0.59, "hydrogen_bonds_accepted": 0, "angle_from_the_leaving_atom": 85}, {"atoms": "Si6–O11", "group": "OH", "length_ang": 1.626, "bond_order": 0.79, "charge": -0.93, "hydrogen_bonds_accepted": 0, "angle_from_the_leaving_atom": 91}]}, {"point": "saddle 4", "what": "Between the two ends of its descents, Si6–O5 breaks.", "unstable_mode_per_cm": "111i", "that_mode_mostly_changes": ["O5–Si6"], "free_energy_at_25_C_kJ_per_mol": {"ωB97M-V": 24.8, "PBE0-D3(BJ)": 28.9, "r²SCAN-D4": 20.9, "LC-ωPBE-D3(BJ)": 29.9, "CCSD(T)": 35.7, "ωB97M-V in C-PCM": 27.8}, "energy_without_thermal_terms_by_ωB97M-V_kJ_per_mol": -34.6, "centre": "Si6", "centre's_charge": 2.06, "centre's_neighbours": [{"atoms": "Si6–O5", "group": "OH(Si), which leaves", "length_ang": 2.211, "bond_order": 0.23, "charge": -0.88, "hydrogen_bonds_accepted": 0}, {"atoms": "Si6–F7", "group": "F", "length_ang": 1.631, "bond_order": 0.59, "charge": -0.61, "hydrogen_bonds_accepted": 0, "angle_from_the_leaving_atom": 174}, {"atoms": "Si6–F8", "group": "F", "length_ang": 1.608, "bond_order": 0.62, "charge": -0.58, "hydrogen_bonds_accepted": 0, "angle_from_the_leaving_atom": 80}, {"atoms": "Si6–F9", "group": "F", "length_ang": 1.605, "bond_order": 0.63, "charge": -0.58, "hydrogen_bonds_accepted": 0, "angle_from_the_leaving_atom": 80}, {"atoms": "Si6–O10", "group": "OH", "length_ang": 1.605, "bond_order": 0.82, "charge": -0.92, "hydrogen_bonds_accepted": 0, "angle_from_the_leaving_atom": 87}]}, {"point": "the products' complex", "molecules": "SiH₂O₂F₃⁻ + SiH₄O₄ + H₃O⁺ + H₂O", "free_energy_at_25_C_kJ_per_mol": {"ωB97M-V": 11.4, "PBE0-D3(BJ)": 8.0, "r²SCAN-D4": 1.8, "LC-ωPBE-D3(BJ)": 9.8, "CCSD(T)": 24.9, "ωB97M-V in C-PCM": 23.5}, "energy_without_thermal_terms_by_ωB97M-V_kJ_per_mol": -55.5, "centre": "Si6", "centre's_charge": 2.02, "centre's_neighbours": [{"atoms": "Si6–O5", "group": "OH(Si), which leaves", "length_ang": 4.476, "bond_order": 0, "charge": -0.87, "hydrogen_bonds_accepted": 1}, {"atoms": "Si6–F7", "group": "F", "length_ang": 1.698, "bond_order": 0.52, "charge": -0.65, "hydrogen_bonds_accepted": 0}, {"atoms": "Si6–F8", "group": "F", "length_ang": 1.708, "bond_order": 0.48, "charge": -0.61, "hydrogen_bonds_accepted": 1}, {"atoms": "Si6–F9", "group": "F", "length_ang": 1.635, "bond_order": 0.6, "charge": -0.6, "hydrogen_bonds_accepted": 0}, {"atoms": "Si6–O11", "group": "OH", "length_ang": 1.672, "bond_order": 0.69, "charge": -0.88, "hydrogen_bonds_accepted": 1}, {"atoms": "Si6–O12", "group": "OH", "length_ang": 1.683, "bond_order": 0.66, "charge": -0.86, "hydrogen_bonds_accepted": 1}]}], "barrier": {"at_25_C_kJ_per_mol": {"ωB97M-V": 27.2, "PBE0-D3(BJ)": 28.9, "r²SCAN-D4": 22.9, "LC-ωPBE-D3(BJ)": 29.9, "CCSD(T)": 42.0, "ωB97M-V in C-PCM": 38.0}, "range_over_the_methods_kJ_per_mol": 19.1, "that_range_as_percent_of_ωB97M-V's_barrier": 70, "by_ωB97M-V_it_runs": "from the separate reactants to saddle 3", "its_parts_by_ωB97M-V_kJ_per_mol": {"energy_in_a_vacuum": 46.8, "the_continuum": -79.4, "zero_point_energy": 6.0, "thermal_enthalpy": -6.1, "minus_T_times_entropy": 59.9}, "the_same_rise_by_the_structures'_B3LYP-D4_kJ_per_mol": 20.6}, "rates": [{"celsius": 25, "barrier_by_ωB97M-V_kJ_per_mol": 27.2, "log10_of_the_rate_per_second_in_pure_water": {"ωB97M-V": 8.0, "PBE0-D3(BJ)": 7.7, "r²SCAN-D4": 8.8, "LC-ωPBE-D3(BJ)": 7.6, "CCSD(T)": 5.4, "ωB97M-V in C-PCM": 6.1}}, {"celsius": 80, "barrier_by_ωB97M-V_kJ_per_mol": 38.2, "log10_of_the_rate_per_second_in_pure_water": {"ωB97M-V": 7.2, "PBE0-D3(BJ)": 7.1, "r²SCAN-D4": 8.3, "LC-ωPBE-D3(BJ)": 6.9, "CCSD(T)": 5.0, "ωB97M-V in C-PCM": 5.6}}, {"celsius": 160, "barrier_by_ωB97M-V_kJ_per_mol": 54.2, "log10_of_the_rate_per_second_in_pure_water": {"ωB97M-V": 6.4, "PBE0-D3(BJ)": 6.5, "r²SCAN-D4": 7.4, "LC-ωPBE-D3(BJ)": 6.3, "CCSD(T)": 4.6, "ωB97M-V in C-PCM": 5.1}}], "other_minima": [{"point": "intermediate 4", "what": "an adduct", "molecules": "Si₂H₇O₆F₃ + 2 H₂O", "free_energy_at_25_C_kJ_per_mol": {"ωB97M-V": 2.9, "PBE0-D3(BJ)": 10.2, "r²SCAN-D4": 0.6, "LC-ωPBE-D3(BJ)": 2.8, "CCSD(T)": 19.3, "ωB97M-V in C-PCM": 10.1}, "energy_without_thermal_terms_by_ωB97M-V_kJ_per_mol": -65.6, "centre": "Si6", "centre's_charge": 1.97, "centre's_neighbours": [{"atoms": "Si6–O5", "group": "O(Si), which leaves", "length_ang": 1.698, "bond_order": 0.59, "charge": -1.04, "hydrogen_bonds_accepted": 0}, {"atoms": "Si6–F7", "group": "F", "length_ang": 1.689, "bond_order": 0.52, "charge": -0.62, "hydrogen_bonds_accepted": 1, "angle_from_the_leaving_atom": 95}, {"atoms": "Si6–F8", "group": "F", "length_ang": 1.67, "bond_order": 0.54, "charge": -0.63, "hydrogen_bonds_accepted": 0, "angle_from_the_leaving_atom": 96}, {"atoms": "Si6–F9", "group": "F", "length_ang": 1.68, "bond_order": 0.53, "charge": -0.63, "hydrogen_bonds_accepted": 0, "angle_from_the_leaving_atom": 169}, {"atoms": "Si6–O11", "group": "OH₂", "length_ang": 1.876, "bond_order": 0.41, "charge": -0.7, "hydrogen_bonds_accepted": 0, "angle_from_the_leaving_atom": 87}, {"atoms": "Si6–O12", "group": "OH₂", "length_ang": 1.912, "bond_order": 0.39, "charge": -0.69, "hydrogen_bonds_accepted": 0, "angle_from_the_leaving_atom": 87}]}], "ways_into_side_wells": [{"from": "intermediate 1", "to": "intermediate 4", "point": "saddle 5", "what": "Between the two ends of its descents, Si6–O11 forms.", "unstable_mode_per_cm": "66i", "that_mode_mostly_changes": ["Si6–O11"], "free_energy_at_25_C_kJ_per_mol": {"ωB97M-V": 26.3, "PBE0-D3(BJ)": 31.3, "r²SCAN-D4": 23.8, "LC-ωPBE-D3(BJ)": 28.1, "CCSD(T)": 38.4, "ωB97M-V in C-PCM": 28.9}, "energy_without_thermal_terms_by_ωB97M-V_kJ_per_mol": -36.7, "centre": "Si6", "centre's_charge": 2.02, "centre's_neighbours": [{"atoms": "Si6–O5", "group": "O(Si), which leaves", "length_ang": 1.655, "bond_order": 0.66, "charge": -1.03, "hydrogen_bonds_accepted": 0}, {"atoms": "Si6–F7", "group": "F", "length_ang": 1.623, "bond_order": 0.59, "charge": -0.6, "hydrogen_bonds_accepted": 0, "angle_from_the_leaving_atom": 104}, {"atoms": "Si6–F8", "group": "F", "length_ang": 1.648, "bond_order": 0.58, "charge": -0.61, "hydrogen_bonds_accepted": 0, "angle_from_the_leaving_atom": 152}, {"atoms": "Si6–F9", "group": "F", "length_ang": 1.664, "bond_order": 0.56, "charge": -0.62, "hydrogen_bonds_accepted": 0, "angle_from_the_leaving_atom": 93}, {"atoms": "Si6–O11", "group": "OH₂", "length_ang": 2.812, "bond_order": 0.08, "charge": -0.74, "hydrogen_bonds_accepted": 1, "angle_from_the_leaving_atom": 80}, {"atoms": "Si6–O12", "group": "OH₂", "length_ang": 1.84, "bond_order": 0.45, "charge": -0.71, "hydrogen_bonds_accepted": 0, "angle_from_the_leaving_atom": 88}]}], "net_reaction": {"about": "That bond's reaction with the neutral reagent, between separate molecules in the continuum with no explicit water, each at 1 mol/L but for water, which is pure. Against eight measured equilibria, ωB97M-V's net reactions are 28 kJ/mol (109%) too favourable for the four in which HF replaces a borate's OH, and 6 (47%) off on average for the rest.", "smiles": "O + O[Si](O)(O)O[Si](F)(F)F >> O[Si](F)(F)F + O[Si](O)(O)O", "free_energy_at_25_C_kJ_per_mol": {"ωB97M-V": -0.7, "PBE0-D3(BJ)": -0.2, "r²SCAN-D4": -0.9, "LC-ωPBE-D3(BJ)": 1.0, "CCSD(T)": 1.4, "ωB97M-V in C-PCM": 0.6}, "energy_without_thermal_terms_by_ωB97M-V_kJ_per_mol": 16.5}, "other_saddles_or_held_points": {"about": "These are the structures' own B3LYP-D4 energies, with no thermal terms, above the reactants' complex. None is on the paths above.", "list": [{"between": ["the products' complex", "intermediate 2"], "is_a_saddle": true, "energy_kJ_per_mol": 39.2, "changing_bonds_ang": ["O–Si 2.19", "O–H 1.04", "O–H 1.51"]}, {"between": ["the products' complex", "an adduct"], "is_a_saddle": true, "energy_kJ_per_mol": 40.1, "changing_bonds_ang": ["O–Si 2.80", "O–H 1.06", "O–H 1.44"]}]}, "starts_in_the_search": 10270, "series": ["Si–OSi(OH)₃, with OH or F on the centre, in which what changes is the number of F groups on the centre", "SiF–OSi(OH)₃, with F or OSi(OH)₃ on the centre, in which what changes is the number of OSi(OH)₃ groups on the centre", "SiF₃ bound to another Si through O, in which what changes is the group that leaves", "SiF₃ bound to a glass's dopant through O, in which what changes is the group that leaves", "MF₃–OM(OH)₃, in which what changes is the element M", "MF₃–OSi(OH)₃, in which what changes is the element M", "SiF₃–OSi(OH)₃ with each etchant"], "structures_ang": {"the separate cluster": ["O -0.281 1.280 1.276", "Si -0.908 -0.029 0.536", "O -2.305 0.234 -0.246", "O -1.263 -1.268 1.523", "O 0.275 -0.456 -0.522", "Si 1.671 -0.263 -1.237", "F 1.926 1.240 -1.670", "F 1.758 -1.148 -2.545", "F 2.882 -0.685 -0.307", "H -0.795 1.749 1.951", "H -2.367 0.950 -0.896", "H -0.592 -1.604 2.136"], "the reactants' complex": ["O -0.602 -0.142 1.998", "Si 0.887 0.447 1.742", "O 1.970 -0.597 1.145", "O 1.530 0.938 3.156", "O 0.766 1.726 0.704", "Si 0.103 2.885 -0.130", "F 0.846 3.186 -1.497", "F -1.447 2.709 -0.410", "F 0.206 4.252 0.684", "O -2.033 -0.688 -0.197", "O -0.830 -3.141 -0.602", "O 1.342 -1.647 -1.229", "O -0.282 0.494 -1.854", "H -1.194 -0.336 1.221", "H 1.801 -1.009 0.254", "H 1.004 1.502 3.742", "H -2.960 -0.415 -0.271", "H -1.529 -0.188 -0.893", "H -1.390 -2.353 -0.411", "H -0.734 -3.595 0.249", "H 2.005 -2.107 -1.766", "H 0.621 -2.305 -1.040", "H 0.389 -0.224 -1.799", "H -0.468 0.608 -2.798"], "saddle 1": ["O -1.974 -0.021 1.358", "Si -0.490 0.015 2.015", "O 0.360 -1.367 1.883", "O -0.740 0.321 3.597", "O 0.359 1.219 1.300", "Si 1.481 2.061 0.547", "F 1.041 3.215 -0.471", "F 1.991 3.043 1.742", "F 2.898 1.379 0.240", "O -1.864 0.368 -1.318", "O -1.403 -2.334 -1.708", "O 1.031 -1.762 -0.711", "O 0.883 0.846 -1.221", "H -2.037 0.143 0.382", "H 0.679 -1.611 0.976", "H 0.000 0.229 4.216", "H -0.948 0.711 -1.425", "H -2.448 0.996 -1.770", "H -1.699 -1.395 -1.690", "H -1.456 -2.600 -2.639", "H 1.756 -2.332 -1.006", "H 0.200 -2.101 -1.142", "H 1.055 -0.133 -1.111", "H 1.327 1.108 -2.044"], "intermediate 1": ["O -0.012 -2.115 0.814", "Si -0.954 -1.685 -0.438", "O -0.108 -1.250 -1.782", "O -1.870 -2.968 -0.856", "O -1.850 -0.384 -0.088", "Si -2.194 1.088 0.512", "F -3.843 0.871 0.528", "F -2.167 1.284 2.125", "F -2.330 2.318 -0.542", "O 0.999 1.278 -1.610", "O -0.390 1.594 0.597", "O 1.270 0.025 1.881", "O 3.147 0.657 0.068", "H 0.494 -1.405 1.284", "H 0.471 -1.905 -2.201", "H -2.301 -3.490 -0.162", "H 2.502 0.901 -0.634", "H 0.939 1.856 -2.387", "H 0.634 0.403 -1.878", "H 0.105 1.610 -0.279", "H 1.538 0.127 2.807", "H 0.199 1.067 1.221", "H 3.649 -0.087 -0.297", "H 2.073 0.210 1.318"], "saddle 2": ["O -0.013 2.498 -0.644", "Si 1.162 1.398 -0.445", "O 1.561 1.149 1.138", "O 2.420 2.019 -1.282", "O 0.663 -0.055 -0.955", "Si 1.086 -1.634 -1.124", "F 2.731 -1.279 -1.223", "F 1.360 -2.585 0.176", "F 1.147 -2.378 -2.574", "O -0.670 -2.032 -1.041", "O -0.163 -0.469 2.600", "O -2.537 1.552 -0.206", "O -1.941 -0.945 0.701", "H -0.945 2.214 -0.476", "H 1.912 1.890 1.655", "H 3.264 1.544 -1.264", "H -1.321 -1.498 -0.175", "H -0.903 -2.972 -1.093", "H 0.303 -1.278 2.859", "H 0.513 0.085 2.147", "H -3.060 1.538 -1.025", "H -3.068 2.068 0.423", "H -2.206 -0.045 0.372", "H -1.294 -0.782 1.455"], "intermediate 2": ["O -1.917 -0.882 -0.923", "Si -0.415 -1.240 -1.434", "O -0.466 -2.447 -2.535", "O 0.135 0.088 -2.240", "O 0.545 -1.625 -0.195", "Si 1.647 -1.109 0.920", "F 2.484 -2.266 1.718", "F 0.476 -1.171 2.177", "F 2.903 -1.018 -0.221", "O 1.808 0.538 1.249", "O -0.630 2.535 -1.258", "O -0.334 2.015 1.203", "O -1.895 -0.008 1.683", "H -2.026 -0.567 0.005", "H -0.696 -3.342 -2.241", "H 1.027 0.071 -2.621", "H 0.536 1.490 1.268", "H 2.497 0.973 0.723", "H -0.324 1.711 -1.709", "H -0.453 2.268 0.200", "H -1.056 1.340 1.428", "H -0.043 3.242 -1.569", "H -2.629 -0.032 2.317", "H -1.173 -0.563 2.054"], "saddle 3": ["O -1.454 1.551 0.822", "Si 0.165 1.544 0.682", "O 0.750 3.057 0.555", "O 0.790 0.873 2.041", "O 0.605 0.582 -0.595", "Si 0.085 0.691 -2.374", "F -0.259 0.900 -3.996", "F -0.179 2.286 -2.097", "F 1.598 0.197 -2.735", "O -1.113 -0.406 -2.173", "O 0.078 -1.905 2.019", "O -2.001 -1.090 0.354", "O 1.686 -1.510 -0.029", "H -1.870 0.662 0.708", "H 0.623 3.522 -0.287", "H 1.746 0.913 2.197", "H 1.166 -0.471 -0.334", "H -1.341 -0.708 -1.264", "H 0.288 -1.029 2.402", "H 0.160 -2.551 2.738", "H -2.861 -1.535 0.402", "H -1.408 -1.558 0.983", "H 1.141 -1.864 0.737", "H 1.607 -2.151 -0.757"], "intermediate 3": ["O -1.320 0.285 -2.891", "Si -0.955 0.465 -1.321", "O -0.228 1.892 -0.974", "O -2.344 0.220 -0.529", "O 0.159 -0.650 -0.768", "Si 2.049 -0.844 -1.157", "F 3.619 -1.071 -1.633", "F 1.690 0.004 -2.499", "F 1.728 -2.433 -1.182", "O -0.684 -2.185 1.039", "O 2.440 -0.117 0.244", "O 0.595 1.375 1.680", "O -1.774 0.048 2.136", "H -0.624 0.413 -3.554", "H -0.621 2.720 -1.292", "H -2.304 0.204 0.461", "H -0.173 -1.320 -0.030", "H 0.044 -2.573 1.549", "H -1.120 -1.535 1.643", "H 1.750 0.321 0.795", "H 1.024 1.990 2.295", "H 0.351 1.908 0.896", "H -2.335 0.273 2.893", "H -0.965 0.610 2.197"], "saddle 4": ["O 0.068 2.038 0.966", "Si 1.242 1.014 0.491", "O 2.574 1.873 0.129", "O 1.650 -0.094 1.630", "O 0.685 0.102 -0.763", "Si -0.384 0.787 -2.573", "F -1.022 1.307 -3.981", "F 0.492 2.100 -2.267", "F 0.452 -0.435 -3.192", "O -1.749 0.512 -1.774", "O -0.597 -1.788 1.996", "O -2.045 0.265 0.879", "O 0.267 -2.434 -0.524", "H -0.816 1.609 1.050", "H 2.493 2.676 -0.407", "H 2.118 0.197 2.428", "H 0.593 -0.908 -0.669", "H -1.796 0.336 -0.798", "H -0.782 -2.285 2.808", "H 0.230 -1.288 2.159", "H -2.960 0.386 1.174", "H -1.699 -0.530 1.351", "H 1.065 -2.985 -0.511", "H -0.081 -2.454 0.398"], "the products' complex": ["O 1.700 -0.911 0.009", "Si 1.913 0.519 -0.760", "O 1.863 1.779 0.262", "O 3.318 0.519 -1.581", "O 0.705 0.587 -1.888", "Si -1.498 0.668 2.008", "F -2.728 1.805 2.287", "F -0.280 -0.498 1.738", "F -1.706 0.066 3.513", "O 0.074 -2.963 -1.004", "O -0.361 1.870 1.766", "O -2.368 -0.018 0.741", "O -1.399 -0.934 -1.455", "H 1.040 -0.880 0.737", "H 1.067 1.853 0.854", "H 4.157 0.564 -1.097", "H 0.342 -3.434 -1.810", "H 0.853 -2.428 -0.736", "H -0.709 2.772 1.833", "H 0.604 1.379 -2.438", "H -3.224 0.403 0.567", "H -1.795 -0.612 -0.566", "H -0.897 -1.823 -1.289", "H -0.669 -0.282 -1.692"], "intermediate 4": ["O -2.837 1.292 -0.557", "Si -1.223 1.572 -0.457", "O -0.775 2.135 1.026", "O -0.844 2.774 -1.502", "O -0.386 0.223 -0.672", "Si -0.582 -1.452 -0.877", "F -2.227 -1.448 -0.492", "F -0.872 -1.384 -2.521", "F -0.527 -3.131 -0.885", "O 0.994 0.402 2.137", "O 1.263 -1.513 -1.209", "O -0.202 -1.631 0.988", "O 2.812 0.039 0.120", "H -3.073 0.350 -0.475", "H -1.101 2.989 1.347", "H -1.170 2.714 -2.412", "H 0.383 1.147 1.921", "H 1.133 0.416 3.097", "H 1.886 -0.873 -0.701", "H 1.663 -2.398 -1.200", "H 2.267 0.281 0.907", "H 0.277 -0.890 1.477", "H 0.156 -2.484 1.283", "H 2.987 0.873 -0.343"], "saddle 5": ["O 2.344 -0.460 -0.966", "Si 2.069 0.733 0.111", "O 2.237 0.244 1.675", "O 3.182 1.915 -0.098", "O 0.546 1.240 0.032", "Si -0.929 1.414 -0.699", "F -1.541 2.764 -0.037", "F -2.182 0.856 -1.612", "F -0.259 2.082 -2.067", "O -2.245 -2.110 -0.319", "O -0.118 -1.039 -1.812", "O -1.630 0.302 0.589", "O -0.272 -0.066 2.769", "H 1.514 -0.851 -1.339", "H 3.085 -0.095 1.995", "H 3.376 2.214 -0.999", "H -3.102 -2.244 -0.756", "H -2.163 -2.836 0.320", "H -0.793 -1.624 -1.408", "H -0.327 -1.014 -2.758", "H -0.415 -0.951 3.140", "H -1.970 -0.590 0.287", "H -1.085 0.152 1.437", "H 0.679 -0.036 2.516"]}, "run_times": ["search by a learned potential (OrbMol-v2) plus a model of solvation (24 atoms): 806 s on 32 vCPUs (AMD EPYC).", "convergence of saddles, with the descents to their ends, by B3LYP-D4 in C-PCM water, in PySCF, 8 runs (24 atoms): 501 to 1,005 s each on 8 vCPUs (AMD EPYC, Intel Xeon).", "relaxation of the lowest candidates by B3LYP-D4 in C-PCM water, in PySCF, 7 runs (24 atoms): 278 to 557 s each on 8 vCPUs (AMD EPYC, Intel Xeon).", "vibrations by B3LYP-D4 in C-PCM water, in PySCF, 12 runs (12 to 24 atoms): 113 to 1,080 s each on 16 vCPUs (AMD EPYC).", "def2-TZVPD single points in PySCF, in four functionals in SMD water, and in ωB97M-V also in C-PCM and a vacuum, 19 runs (3 to 24 atoms): 18 to 1,240 s each on 4 vCPUs (AMD EPYC, Intel Xeon).", "search by a learned potential (OrbMol-v2) plus a model of solvation, 3 runs (12 atoms): 83 to 287 s each on 16 vCPUs (AMD EPYC, Intel Xeon).", "relaxation of the lowest candidates by B3LYP-D4 in C-PCM water, in PySCF, 5 runs (3 to 12 atoms): 16 to 435 s each on 4 vCPUs (AMD EPYC).", "vibrations by B3LYP-D4 in C-PCM water, in PySCF, 4 runs (3 to 12 atoms): 7 to 235 s each on 4 vCPUs (AMD EPYC, Intel Xeon).", "search by a learned potential (OrbMol-v2) plus a model of solvation, 3 runs (3 to 9 atoms): 10 to 208 s each on 4 vCPUs (AMD EPYC)."]}